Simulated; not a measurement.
{"formula": "TaPd5P", "space_group": "P4/mmm", "property": "plasma frequency and Fermi velocity", "method": {"name": "r²SCAN", "program": "The DFT code and BoltzTraP2 26.3.1", "known_error": "In our tests on 28 metals, its plasma frequencies missed the measured ones by 13% in the median and were mostly too high, most of all in the magnets Fe and FeSn, at 1.7 and 2.6 times the measured."}, "notes": ["BoltzTraP2 interpolated the bands from 192 irreducible k-points. The sums over the Fermi surface are at 300 K, without spin–orbit coupling. The plasma frequency is Drude's, unscreened. All electrons are taken to have one mean free path λ, which isn't calculated. Correlations that make electrons heavier are left out."], "values": {"plasma_frequency_eV": 2.79, "rms_fermi_velocity_1e5_m_per_s": 2.78, "resistivity_times_mean_free_path_1e-16_ohm_m2": 19.3, "lowest_plasma_frequency_eV": 2.68, "highest_plasma_frequency_eV": 2.84, "resistivity_times_mean_free_path_along_best_axis_1e-16_ohm_m2": 18.1, "resistivity_times_mean_free_path_along_worst_axis_1e-16_ohm_m2": 22.4}, "structure": {"cell": {"a": 3.964, "c": 6.798}, "sites": [["Ta", "1a", 0, 0, 0], ["Pd", "1c", 0.5, 0.5, 0], ["Pd", "4i", 0, 0.5, 0.2869], ["P", "1d", 0.5, 0.5, 0.5]], "relaxed_in": "r²SCAN", "starting_structure": "a calculated one from the Alexandria database"}, "ground_state": {"method": "r²SCAN", "program": "dft", "energy_above_hull_meV_per_atom": 68, "magnetic_order": "none"}, "notes_on_the_results": {"notes": ["The plasma frequency is 2.84 eV in the ab plane and 2.68 along c, with a root mean square of 2.79. On their own k-mesh, these sums have 0.59 states per eV and atom at the Fermi level.", "The resistivity times λ is 18.1 × 10⁻¹⁶ Ω m² in the ab plane and 22.4 along c, with a harmonic mean of 19.3."]}, "run_times": {"this_property": ["r²SCAN single point with band energies, 2 runs (7 atoms, 392 k-points): 23 s (bands at 84 k-points) and 27 s (bands at 192 k-points) on 4 vCPUs (Intel Xeon).", "r²SCAN single point with band energies (7 atoms, 392 k-points, bands at 320 k-points): 15 s on 16 vCPUs (Intel Xeon).", "BoltzTraP2, band interpolation and Boltzmann transport, 2 runs (7 atoms, 5 bands): 4 s (84 irreducible k-points) and 4 s (192 irreducible k-points) on 4 vCPUs (Intel Xeon).", "Together these used 7.9 vCPU-minutes."]}}